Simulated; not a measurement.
{"formula": "ZrSiO4", "space_group": "I4_1/a", "property": "point defect", "of": {"defect": "N on O's site"}, "method": {"name": "r²SCAN supercell at one k-point, searched from several starting structures in PBEsol, relaxed in VASP, given its energies by single points in our DFT code, corrected for its size, and set against HSE06's band edges", "program": "VASP 6.6.1 for the supercells' structures, with our DFT code for their energies, our DFT code for the band edges and the permittivity, and pydefect 0.10.1 for the correction", "known_error": "Twenty-four acceptors' levels were 0.26 eV from measured ones on average, and mostly too deep; formation energies were 0.5 eV off for Schottky and Frenkel pairs, nearly all in halides, and a like calculation of neutral oxygen vacancies was 0.8 eV off. All those tests but the oxygen vacancies' had VASP's energies for the supercells, and not our DFT code's. The cells weren't relaxed again in our DFT code, which would usually change the energies only slightly. A capture's relaxation and emission peak are more sensitive to that."}, "notes": ["Charges from +3 to −1 were calculated, in a supercell of 96 atoms whose images lie 9.5 Å apart. There, at one mean-value k-point, away from Γ, VASP relaxed 15 defect structures with PBEsol, and then, with r²SCAN, the best at each charge that the defect held. A relaxation stops, often at its first step in the second functional, once it is predicted to gain under 4 meV more in the first or 8 meV in the second, and that gain is counted. One that runs out of steps may have up to 50 meV left. The size correction (after Kumagai and Oba) uses a static permittivity of 13.6 to 15.6 by axis.", "The remaining notes are on the crystal's structure and ground state.", "The measured crystal that matches it was made under high pressure, and may be only metastable at normal pressure.", "A real form can lie above another if it is made at high pressure or temperature. DFT can also misrank two forms, as r²SCAN puts rutile above anatase, and hcp Co above bcc.", "The gap in r²SCAN is typically 20 to 30% too narrow, by our tests."], "structure": {"origin_choice": 2, "cell": {"a": 4.739, "c": 10.534}, "sites": [["Zr", "4a", 0, 0.25, 0.125], ["Si", "4b", 0, 0.25, 0.625], ["O", "16f", 0.1569, 0.0087, 0.2977]], "relaxed_in": "r²SCAN", "starting_structure": "a measured one from the Crystallography Open Database"}, "values": {"host_band_gap_eV": 5.98, "stable_charges": [3, 2, 1, 0, -1], "further_charges_may_be_stable": true, "transition_levels": [{"charges": "+3/+2", "above_valence_band_eV": null, "below_conduction_band_eV": null}, {"charges": "+2/+1", "above_valence_band_eV": 1.3, "below_conduction_band_eV": 4.67}, {"charges": "+1/0", "above_valence_band_eV": 1.35, "below_conduction_band_eV": 4.62}, {"charges": "0/-1", "above_valence_band_eV": 2.55, "below_conduction_band_eV": 3.43}], "formation_energy_with_fermi_level_at_valence_band_top_eV": {"+3": null, "+2": -0.29, "+1": null, "0": 2.37, "-1": 4.92}, "formation_energy_with_fermi_level_in_mid_gap_eV": 1.93, "growth_for_these_energies": {"favours_the_defect": "most", "chemical_potentials_from_elements_at_0_K_eV": {"N": -1.03, "O": -3.68}, "in_equilibrium_with": ["the phases into which the crystal would decompose, in its place", "N₂ gas at 1000 K and 1 bar", "solid ZrO₂ from the Materials Project", "solid Si₂ON₂ from the Materials Project"]}, "unpaired_electrons": {"+3": null, "+2": 1, "+1": null, "0": 1, "-1": 0}, "capture_of_a_carrier": {"charge_before": 0, "captures": "electron", "zero_phonon_line_eV": 3.43, "relaxation_energy_eV": null, "mean_phonon_energy_meV": null, "huang_rhys_factor": null, "classical_barrier_to_nonradiative_capture_eV": null, "emission_peak_if_radiative_eV": null, "emission_width_at_300_K_eV": null}}, "ground_state": {"method": "r²SCAN", "program": "our DFT code", "energy_above_hull_meV_per_atom": 69, "magnetic_order": "none"}, "notes_on_the_results": {"notes": ["Aligned by the mean electrostatic potential, HSE06's valence-band top lies 0.83 eV below r²SCAN's, and its conduction-band bottom 0.41 eV above r²SCAN's, whose gap is 4.74 eV with the supercell's settings. Unless it is said below, a deep level stays put while those edges move, so its depth changes by that edge's shift.", "The formation energies and levels are from single points in our DFT code with r²SCAN, at the same k-point, on the structures that VASP relaxed: the perfect cell's and the defect's at charges of +3, +2, +1, 0 and −1. The elements' energies are our DFT code's too, as the chemical potentials are. The structures, the spins, the orbitals that decide which states count and the relaxation that follows a capture are VASP's. So are r²SCAN's own gap and band edges above, and the energy by which the perfect crystal traps a carrier, which therefore compares only roughly with the energies here.", "At a charge of −1, it has 1 Si at 1.67 Å and 2 Zr at 2.07 to 2.16 Å, where O had 1 Si at 1.65 Å and 2 Zr at 2.15 to 2.27 Å. At a charge of 0, with one unpaired electron and 69% of the atoms' spin on one N, it has 1 Si at 1.72 Å and 2 Zr at 2.18 to 2.24 Å, where O had 1 Si at 1.65 Å and 2 Zr at 2.15 to 2.27 Å. At a charge of +1, it has 1 O at 1.52 Å, 1 Si at 1.79 Å and 2 Zr at 2.22 to 2.27 Å, where O had 1 Si at 1.65 Å and 2 Zr at 2.15 to 2.27 Å, and one O atom has moved 0.9 Å towards the defect's site. At a charge of +2, with one unpaired electron and 78% of the atoms' spin on one N and one O, it has 1 O at 1.36 Å, 1 Si at 1.83 Å and 1 Zr at 2.22 Å, where O had 1 Si at 1.65 Å and 2 Zr at 2.15 to 2.27 Å (of which 1 Zr is now 2.50 Å away), and lies 0.3 Å off the site, and one O atom has moved 1.0 Å towards the defect's site. At a charge of +3, it has 1 O at 1.28 Å and 1 Zr at 2.22 Å, where O had 1 Si at 1.65 Å and 2 Zr at 2.15 to 2.27 Å (of which 1 Zr is now 2.92 Å away and 1 Si is now 2.07 Å away), and lies 0.6 Å off the site, and one O atom has moved 1.2 Å towards the defect's site.", "These energies put the crystal 28 meV per atom above its competing phases of other formulas, which is within the functional's error, so it is taken as level with them, which narrows the chemical potentials' range or fixes them.", "At a charge of 0 the defect can capture an electron from the conduction-band bottom, which frees 3.43 eV. The energy that the atoms then give to phonons is too sensitive to the small forces that were left on the initial structure, so it isn't given, and nor is what follows from it. Any error in HSE06's gap passes into these energies. The electron is taken from its band's edge, though by this method it first traps itself in this crystal, by 0.70 eV, which would lower the zero-phonon line by as much.", "N₂ and O₂ are taken as no richer than at 1000 K and 1 bar, and all else is at 0 K. With the Fermi level near enough to the valence-band top, or less than 1.06 eV below the conduction-band bottom, its energy is below zero, so it would form until it had pushed the Fermi level back.", "The charge +1 came out stable by no more than this method's error, so it may not be stable at all. No charge more positive than +3 was calculated, though it may reach one, so a level may be missing, and the formation energy too high. Only the nearest neighbours are listed, so longer bonds may be left out. HSE06 often makes so wide a gap too narrow, by a few tenths of an eV or, in the widest, by over 2 eV, so levels may lie further from one edge or both than is given, and one just inside the true gap may be missed. The edges' error also passes into the formation energies of charged states, and of those with a shallow or localised carrier.", "With two or more holes, this defect may have a lower structure than the search found, since the atoms around it can then bond or move in more ways than were tried. So the values that this is likeliest to change aren't given, and the others are for the structures that were found.", "The remaining notes are on the crystal's structure and ground state.", "The crystal lies 69 meV per atom above another structure of this formula, a measured one (COD 9005518) in space group I4_1/amd."]}, "run_times": {"this_property": ["Our DFT code, r²SCAN single point, 7 runs: from 5 s (12 atoms, 75 k-points) to 51 s (96 atoms, 1 k-point, spin-polarised) on 4 vCPUs, summing to 3.3 min.", "Our DFT code, HSE06 single point with band energies (12 atoms, 4×4×4 k-mesh, bands at 2 k-points): 21 s on 16 vCPUs (AMD EPYC).", "Our DFT code, r²SCAN single point with band energies (12 atoms, 147 k-points, bands at 4 k-points): 6 s on 4 vCPUs (AMD EPYC).", "Our DFT code, r²SCAN DFPT Γ-point phonons, permittivity and Born charges with their ground state (12 atoms, 75 k-points, further k-points of its own for the field's response): 12 s on 16 vCPUs (AMD EPYC).", "pydefect, finite-size charge corrections, 18 runs: 2 to 4 s each on 4 vCPUs (AMD EPYC), summing to 48 s.", "Its runs, timed or not, include those on the perfect crystal, and any on an element, but not those behind its hull of competing phases."]}}